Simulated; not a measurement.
{"property": "local vibrational modes of a defect", "host": "bulk hexagonal BN", "formula": "BN", "defect": "N on a site of B paired with an interstitial H", "symbol": "N_B–H_i", "charge": "0", "space_group_of_the_host": "P6_3/mmc", "series": ["Local modes of an interstitial H paired with another defect, in bulk hexagonal BN", "Local modes of N_B–H_i in bulk hexagonal BN, by charge", "Local modes of N_B–H_i(0) across hosts"], "method": "Every value is calculated by DFT, and not measured, in the plane-wave PAW program VASP 6.6.1, and is in the meta-GGA r²SCAN unless it's under another method's name. The cell has 96 sites, on the measured lattice (Wyckoff, Crystal Structures, volume 1, 1963), with one mean-value k-point, a cutoff of 500 eV and the PAW files B_GW, H_GW and N_GW_new. Each run began with a rough one in PBEsol. The form and spin that it starts from were the lowest at this charge in HSE06, in a search of many sites, shapes and spins in our DFT code, on an earlier build, in which this charge is stable for some Fermi levels. That leaves out states whose carrier spreads into the host's bands. Such a search misses a lower form in about 4% of cases. r²SCAN relaxed that start, and moved each light atom (H#2 and N#1) by ±0.02 Å along three axes. The other force constants began as the perfect supercell's in r²SCAN, with guessed springs for new bonds. Those that a local mode needs were then calculated, by further moves along it, until at least 95% of it lay along calculated moves. That analysis is by our own code. To compare methods, the screened hybrid HSE06 and the GGAs PBEsol and RPBE were each set to relax the defect in that cell, and to move it there along the highest of those modes, up to three (only the highest of a degenerate set), allowing for a small change in their shape. All keep that one lattice. Each method's own would change its values. A stretch's anharmonic levels solve Schrödinger's equation on r²SCAN's curve along that mode alone. That leaves out its coupling to bends, rotation and the neighbours' own motion, which matters most for H between two atoms or in a strong hydrogen bond. There is no dispersion term, spin–orbit coupling, temperature or zero-point expansion of the lattice.", "lab_check": "For modes of H, r²SCAN passed a check against 43 measured lines, mostly stretches, in Si, Ge, III–V and II–VI compounds and oxides. Taking the anharmonic fundamental where one is given, it was 3.3% off on average and 12% at worst, and its changes between defects in one host were 15% off, with the right sign in all 61 that were over 3%. Ten of those stretches have only a harmonic value, which was 5% too high on average. With the same anharmonic shifts, HSE06 was about 4% off (mostly too high), PBEsol 6% (mostly too low) and RPBE 3%. For modes of heavier atoms, r²SCAN passed a check against 45 measured lines in semiconductors, with none in an oxide. It found no mode for one. Its harmonic values of the rest were 2.0% off on average and 9% at worst, and its changes between defects in one host were 8% off, with the right sign in 269 of the 270 that were over 3%. HSE06 was about 2% off, and PBEsol and RPBE 3 to 4% too low. Over both H and heavier atoms, 45 isotope shifts were 4.6% off. Most of the measured lines were read in abstracts, reviews and tables, and no mode in a gap of the host's bands was among them.", "known_error": "In 95 defects in oxides, nitrides and other crystals with wide gaps, a cell of about twice this size changed local modes by 0.5% on average and 2.6% at most, but for one that relaxed otherwise. A 2×2×2 k-mesh changed those of about 120 defects by 0.2% on average and 3% at most. Harder PAW files at 950 eV changed 115 defects' modes by 0.5% on average and 7% at most. Moving every atom changed three defects' by at most 0.2%. A mode near a band's edge can count as local in one cell and not in another, and one can be missed if it's weakly localised, above all in a gap, or if it lies mostly on a displaced neighbour. Under 1,000 cm⁻¹ HSE06's values, which come from its forces, are now and then rough. ", "definitions": "A local mode here lies outside the perfect crystal's phonon bands (over 1% above their top, or in a gap and 2.5% clear of them), and has at least 30% of its kinetic energy on the light atoms and their neighbours. The defect's other atoms may have modes of their own, which are given apart, and only where they were calculated and lie over 2% above the bands. The point group is that of the atoms within about 3 Å of the defect, to 0.05 Å. Modes that it makes degenerate are given as one, at their mean, since the cell's shape and its k-points can split them, and can lower the point group too. Wavenumbers are harmonic unless they're called anharmonic, and are for each element's commonest isotope. Whether a mode shows in infrared absorption or Raman scattering isn't calculated. A light atom's force constants and own wavenumbers are with every other atom held, along its three principal axes, and aren't lines of a spectrum. Its quartiles are those of the wavenumbers among which its kinetic energy along that axis is shared once all atoms move. Inside the host's bands these are rough, since they rest mostly on the perfect crystal's force constants, and are no sharp lines. A small v is a vacancy.", "structure_in_r²SCAN": {"shape": "One N lies 0.75 Å from a 3-fold site of B, with 2 N at 1.42 Å. One H lies between the sites, with 1 N at 1.00 Å. Those two atoms are 2.01 Å apart.", "point_group": "Cs", "atoms_Å": {"N#1": "0.000 0.000 0.000", "H#2": "0.848 0.456 -1.768", "N#3": "1.670 0.938 -1.450", "N#4": "-1.095 0.738 -0.515", "N#5": "0.105 -1.320 -0.508"}, "largest_force_left_eV/Å": 0.007}, "electrons_in_r²SCAN": {"net_spin_μB": 1, "moments_in_the_atoms'_spheres_μB": {"N#1": 0.56}, "least_gap_within_one_spin_at_the_k_point_eV": 3.05, "energies_of_other_net_spins_above_it_unrelaxed_eV": {"3 μB": 4.86}}, "top_of_the_host's_phonon_bands_in_r²SCAN": "1541 cm⁻¹, from the force constants of a perfect cell of 168 sites. Those lack the long-range field of the longest longitudinal optical waves, which may lie higher, or in a gap. Without that field a gap among the optical bands can also close, and a mode in it then isn't listed.", "local_modes": [{"r²SCAN_wavenumber_cm⁻¹": 3608, "degeneracy": 1, "lies": "134% above the host's phonon bands", "motion": "It mainly stretches N#3–H#2.", "shares_of_its_kinetic_energy": {"H#2": 0.93, "N#3": 0.07}, "moves_for_a_longest_of_1": {"H#2": "-0.82 -0.48 -0.30", "N#3": "0.06 0.03 0.02"}, "changes_of_bonds_with_those_moves": {"H#2–N#3": 1.07}, "direction_of_H#2's_move": "73° from the c axis", "isotopes_in_r²SCAN": [{"change": "D in place of H at H#2", "wavenumber_cm⁻¹": 2640, "shift_cm⁻¹": -968.7, "ratio_of_H's_to_D's": 1.367}, {"change": "¹⁵N in place of ¹⁴N at N#3", "wavenumber_cm⁻¹": 3600, "shift_cm⁻¹": -8.0}], "anharmonic_in_r²SCAN": {"fundamental_cm⁻¹": 3472, "change_from_the_harmonic_%": -3.8, "first_overtone_cm⁻¹": 6803, "fundamental_with_D_cm⁻¹": 2567, "ratio_of_H's_to_D's": 1.352, "change_in_N#3–H#2_in_Å_and_energy_in_eV": ["-0.254 2.688", "-0.127 0.483", "0.000 0.000", "0.127 0.280", "0.254 0.882", "0.381 1.583"]}, "by_method_cm⁻¹": {"r²SCAN": 3608, "HSE06": 3659, "PBEsol": 3491, "RPBE": 3563}, "methods'_range_as_%_of_their_mean": 4.7}], "light_atoms_in_r²SCAN": [{"atom": "H#2", "neighbours_Å": {"N#3": 1.004}, "nearest_N_O_or_F_that_it_faces": "N#1, at 2.01 Å from it and 2.40 Å from N#3, with an angle of 100° at the H", "principal_axes": [{"axis": "-0.82 -0.48 -0.30", "force_constant_eV/Å²": 45.2, "own_wavenumber_cm⁻¹": 3492, "quartiles_cm⁻¹": [3610, 3610, 3610]}, {"axis": "-0.50 0.86 0.00", "force_constant_eV/Å²": 5.38, "own_wavenumber_cm⁻¹": 1204, "quartiles_cm⁻¹": [1150, 1200, 1380]}, {"axis": "-0.26 -0.15 0.95", "force_constant_eV/Å²": 2.83, "own_wavenumber_cm⁻¹": 873, "quartiles_cm⁻¹": [880, 880, 900]}], "harmonic_zero_point_energy_saved_by_D_meV": 98}, {"atom": "N#1", "neighbours_Å": {"N#4": 1.417, "N#5": 1.419}, "angle_between_them_°": 114, "principal_axes": [{"axis": "0.73 0.41 0.55", "force_constant_eV/Å²": 31.7, "own_wavenumber_cm⁻¹": 785, "quartiles_cm⁻¹": [520, 760, 960]}, {"axis": "0.49 -0.87 0.00", "force_constant_eV/Å²": 28.3, "own_wavenumber_cm⁻¹": 741, "quartiles_cm⁻¹": [490, 650, 940]}, {"axis": "-0.47 -0.27 0.84", "force_constant_eV/Å²": 10.8, "own_wavenumber_cm⁻¹": 457, "quartiles_cm⁻¹": [300, 480, 490]}]}], "bonds_by_method_Å": {"H#2–N#3": {"r²SCAN": 1.004, "HSE06": 1.002, "PBEsol": 1.017, "RPBE": 1.009}, "H#2···N#1": {"r²SCAN": 2.013, "HSE06": 1.99, "PBEsol": 2.007, "RPBE": 2.037}, "mean from N#1 to N#4 and N#5": {"r²SCAN": 1.418, "HSE06": 1.403, "PBEsol": 1.405, "RPBE": 1.418}}, "host_crystal": {"primitive_cell_Å": ["2.5040 0.0000 0.0000", "-1.2520 2.1685 0.0000", "0.0000 0.0000 6.6610"], "supercell_matrices": {"96 sites": [[3, 0, 1], [-3, 0, 1], [-2, -4, -1]]}}, "run_times": ["r²SCAN relaxation, force constants and local modes, in VASP, in the small cell (97 atoms): 3,300 s on 16 vCPUs (AMD EPYC).", "HSE06 relaxation and displacements, in VASP, in the small cell (97 atoms): 1,805 s on 32 vCPUs (AMD EPYC).", "PBEsol relaxation and displacements, in VASP, in the small cell (97 atoms): 602 s on 16 vCPUs (AMD EPYC).", "RPBE relaxation and displacements, in VASP, in the small cell (97 atoms): 509 s on 16 vCPUs (Intel Xeon).", "r²SCAN single point at another spin, in VASP, in the small cell (97 atoms): 151 s on 16 vCPUs (AMD EPYC)."]}